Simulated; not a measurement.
{"formula": "Ni2As2O7", "space_group": "P1", "property": "spontaneous polarisation and its reversal", "method": {"name": "r²SCAN+U (U = 2.4 eV on Ni), by the Berry phase along a path from a relaxed non-polar structure, at 0 K", "program": "The DFT code, with our own scripts for that structure, the path, the branch and the barrier", "known_error": "In our tests on 22 ferroelectric phases, the polarisation at 0 K was typically 28% from the one measured at finite temperature and usually too high, by half or more in all five with barriers under 5 meV per atom. At worst it was 6.6 times the measured one in SrBi₂Ta₂O₉ and 3.5 times in Sn₂P₂S₆, or 1.9 and 2.3 times other published values, which we took up only after seeing those misses. No measurement tests the barrier or the field."}, "notes": ["The polarisation is the change from the reference, a non-polar structure halfway to the reversed crystal, on the one branch that the Berry phase follows over 7 points of a path from there to the crystal, which are interpolated and not relaxed. It is the charge that this route carries, and one that moves other atoms, or turns whole molecules, can give another size or the opposite sign.", "The components add as vectors along the cell's oblique axes, and so aren't projections.", "The reference was relaxed with its symmetry held, and is given with its own axes, origin and order of sites.", "The ideal field comes from the path's steepest slope of the energy against the polarisation, with the whole crystal turning over at once. Real crystals switch at far lower fields, by moving the walls between domains, if they don't break down first.", "Of six far references that were found, DFT was given only the two that a learned potential, PET-OMat, chose after relaxing each itself. No value here is the potential's.", "References were sought only in the cell of the crystal's magnetic order. An antipolar order that needs a larger cell wasn't tried, and could lie far lower, even below the crystal.", "The remaining notes are on the crystal's structure and ground state.", "In our tests on oxides of divalent Mn or Ni, the gap in r²SCAN with a U was mostly too narrow, by up to 1.8 eV.", "r²SCAN+U can choose the wrong magnetic order, or give one to a crystal that really has none."], "caution": "Some of these results are doubtful; see the notes after them.", "structure": {"cell": {"a": 5.294, "b": 7.582, "c": 10.19, "alpha": 72.62, "beta": 75.91, "gamma": 84.98}, "sites": [["Ni", "1a", 0, 0, 0], ["Ni", "1a", 0.1284, 0.6005, 0.2111], ["Ni", "1a", 0.279, 0.7129, 0.6582], ["Ni", "1a", 0.4384, 0.3354, 0.8722], ["Ni", "1a", 0.6323, 0.3612, 0.3342], ["Ni", "1a", 0.7847, 0.9499, 0.5443], ["As", "1a", 0.1902, 0.1659, 0.2259], ["As", "1a", 0.2452, 0.1407, 0.6584], ["As", "1a", 0.548, 0.7819, 0.9005], ["As", "1a", 0.5685, 0.7994, 0.3106], ["As", "1a", 0.8567, 0.5075, 0.5628], ["As", "1a", 0.8785, 0.4155, 0.9872], ["O", "1a", 0.0022, 0.6994, 0.5557], ["O", "1a", 0.0336, 0.3303, 0.6489], ["O", "1a", 0.0837, 0.9769, 0.6336], ["O", "1a", 0.1285, 0.513, 0.8534], ["O", "1a", 0.1627, 0.2074, 0.0559], ["O", "1a", 0.2702, 0.7853, 0.0219], ["O", "1a", 0.2879, 0.122, 0.821], ["O", "1a", 0.3479, 0.3384, 0.2384], ["O", "1a", 0.3862, 0.975, 0.2235], ["O", "1a", 0.4152, 0.6116, 0.3169], ["O", "1a", 0.5206, 0.8333, 0.7307], ["O", "1a", 0.5251, 0.188, 0.5349], ["O", "1a", 0.5418, 0.8256, 0.471], ["O", "1a", 0.5541, 0.4804, 0.6655], ["O", "1a", 0.6, 0.5413, 0.9341], ["O", "1a", 0.7487, 0.2241, 0.9739], ["O", "1a", 0.8064, 0.8709, 0.9142], ["O", "1a", 0.8681, 0.4713, 0.1384], ["O", "1a", 0.8698, 0.8316, 0.2074], ["O", "1a", 0.8774, 0.4878, 0.4006], ["O", "1a", 0.9045, 0.121, 0.342]], "relaxed_in": "r²SCAN+U (U = 2.4 eV on Ni)", "starting_structure": "a measured one from the Crystallography Open Database"}, "values": {"spontaneous_polarisation_μC_per_cm2": 6.7, "switching_barrier_upper_bound_meV_per_atom": 13.6, "polar_well_depth_upper_bound_meV_per_atom": 8.4, "ideal_switching_field_upper_bound_MV_per_cm": 87.0, "its_components_along_the_axes_μC_per_cm2": {"a": 2.0, "b": 4.4, "c": 3.0}, "quanta_between_branches_μC_per_cm2": {"a": 22.4, "b": 32.1, "c": 43.1}, "shifts_along_the_polarisation_Å": {"Ni1": 0.0, "Ni2": 0.05, "Ni3": 0.11, "Ni4": 0.35, "Ni5": 0.09, "Ni6": 0.11, "As1": 0.03, "As2": 0.2, "As3": -0.13, "As4": 0.06, "As5": 0.07, "As6": -0.2, "O1": 0.05, "O2": 0.14, "O3": 0.14, "O4": -0.13, "O5": 0.16, "O6": 0.19, "O7": 0.22, "O8": 0.06, "O9": -0.31, "O10": 0.09, "O11": 0.05, "O12": 0.19, "O13": 0.15, "O14": 0.08, "O15": -0.6, "O16": -0.29, "O17": -0.37, "O18": -0.02, "O19": 0.1, "O20": 0.06, "O21": 0.05}, "reference_band_gap_eV": 3.49, "reference_energy_above_the_crystal_meV_per_atom": 8.8, "reference_structure": {"space_group": "P-1", "cell": {"a": 5.339, "b": 7.573, "c": 10.288, "alpha": 104.59, "beta": 104.72, "gamma": 96.38}, "sites": [["Ni", "2i", 0.3073, 0.2914, 0.3953], ["Ni", "2i", 0.3116, 0.6228, 0.0615], ["Ni", "2i", 0.3203, 0.9625, 0.731], ["As", "2i", 0.233, 0.5265, 0.7108], ["As", "2i", 0.2373, 0.1913, 0.0466], ["As", "2i", 0.2393, 0.8541, 0.3816], ["O", "1a", 0, 0, 0], ["O", "2i", 0.0357, 0.6494, 0.3578], ["O", "2i", 0.0586, 0.0195, 0.3687], ["O", "2i", 0.0746, 0.3674, 0.0405], ["O", "2i", 0.0789, 0.7087, 0.709], ["O", "2i", 0.3844, 0.5125, 0.8725], ["O", "2i", 0.3979, 0.8057, 0.2588], ["O", "2i", 0.4001, 0.193, 0.2105], ["O", "2i", 0.4053, 0.4776, 0.5947], ["O", "2i", 0.4108, 0.1461, 0.9312], ["O", "2i", 0.4174, 0.8663, 0.5471]]}}, "ground_state": {"method": "r²SCAN+U", "program": "dft", "energy_above_hull_meV_per_atom": 25, "magnetic_order": "antiferromagnetic"}, "notes_on_the_results": {"notes": ["The shifts of the crystal's sites run from the reference to the crystal, and are measured from the mean of the O atoms. The largest shift in any direction is 1.06 Å, of O.", "The path has a hump, 51% of the way from the crystal to the reference. It may be far smaller or absent on a better path, and another route could be easier. Without the hump, the barrier would be the reference's own height.", "The path has a gap at every point that was calculated.", "Another reference, in space group P-1, lies 8.4 meV per atom above the crystal, so the polar well is at most that deep. Its unrelaxed path's barrier is 16.2 meV per atom. It gives the same polarisation.", "Another reference, in space group P-1, lies 98.8 meV per atom above the crystal. Its unrelaxed path's barrier is 98.8 meV per atom. By that route the polarisation would be 26.9 μC/cm² along [0.1 −1 0.08], since other atoms end in other places, and so more or less charge is carried across the crystal.", "The search went on to far references, which take a large shear, or a shift of over 1.2 Å for some atom or 0.56 Å as a root mean square. Their paths' values are printed only for comparison, since a real crystal may well not switch by so long a route.", "A far one, in space group P-1, lies 265 meV per atom above the crystal. Its unrelaxed path's barrier is 623 meV per atom, and it carries 113 μC/cm².", "A far one, in space group P-1, lies 151 meV per atom above the crystal. It gives no polarisation, since the moments change on the way to it."]}, "run_times": {"this_property": ["r²SCAN+U relaxation, 7 runs (66 atoms, spin-polarised): from 35 s (12 k-points, 2 steps) to 4.2 min (16 k-points, 19 steps) on 16 vCPUs (AMD EPYC), summing to 15 min.", "r²SCAN+U single point, 5 runs (66 atoms, spin-polarised): from 90 s (72 k-points) to 1.9 min (64 k-points) on 16 vCPUs (AMD EPYC), summing to 8.2 min.", "r²SCAN+U single point with band energies, 10 runs (66 atoms, spin-polarised): from 95 s (56 k-points, bands at 14 k-points) to 6.4 min (72 k-points, bands at 140 k-points) on 16 vCPUs (AMD EPYC), summing to 31 min.", "r²SCAN+U single point with Berry-phase polarisation, 56 runs (66 atoms, 30 k-points, spin-polarised): 52 s to 2.4 min each on 16 vCPUs (AMD EPYC), summing to 90 min.", "The learned potential PET-OMat, screening of polarisation-switching paths (66 atoms, 6 paths): 2.1 min on 4 vCPUs (AMD EPYC).", "Together these used 39 vCPU-hours."]}}